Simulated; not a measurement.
{"formula": "MoSeS", "space_group": "P-3m1", "property": "point defect", "of": {"defect": "interstitial H"}, "method": {"name": "r²SCAN+rVV10 supercell at one k-point, searched from several starting structures in PBEsol, corrected for its size, and set against HSE06's band edges", "program": "VASP 6.6.1, with our DFT code for the band edges and the permittivity, and pydefect 0.10.1 for the correction", "known_error": "Hydrogen's levels were 0.07 eV from measured ones on average in eight semiconductors; formation energies were 0.5 eV off for Schottky and Frenkel pairs, nearly all in halides, and a like calculation of neutral oxygen vacancies was 0.8 eV off."}, "notes": ["Charges from +1 to −1 were calculated, in a supercell of 54 atoms whose images lie 9.7 Å apart. There, at one mean-value k-point, away from Γ, VASP relaxed 13 defect structures with PBEsol, and then, with r²SCAN+rVV10, the best at each charge that the defect held. A relaxation stops, often at its first step in the second functional, once it is predicted to gain under 4 meV more in the first or 8 meV in the second, and that gain is counted. One that runs out of steps may have up to 50 meV left. The size correction (after Kumagai and Oba) uses a static permittivity of 6.1 to 15.8 by axis.", "H₂ is taken as no richer than at 1000 K and 1 bar, and all else is at 0 K. Steam and hydrogen's other gaseous compounds are counted only as solids at 0 K, so in a crystal that hydrogen reduces easily the true formation energy is higher.", "Each charge's spin was chosen at a k-point that splits degenerate levels, and in PBEsol unless another came close there, so a higher one may be the true one. Only its likeliest places were calculated, so a lower one may have been missed. Only the nearest neighbours are listed, so longer bonds may be left out."], "caution": "Some of these results are doubtful; see the notes after them.", "values": {"host_band_gap_eV": 1.29, "stable_charges": [1, -1], "further_charges_may_be_stable": true, "transition_levels": [{"charges": "+1/-1", "above_valence_band_eV": 1.09, "below_conduction_band_eV": 0.2}], "formation_energy_with_fermi_level_at_valence_band_top_eV": {"+1": 1.21, "-1": 3.39}, "formation_energy_with_fermi_level_in_mid_gap_eV": 1.85, "growth_for_these_energies": {"favours_the_defect": "most", "chemical_potentials_from_elements_at_0_K_eV": {"H": -0.71}, "in_equilibrium_with": ["H₂ gas at 1000 K and 1 bar"]}}, "structure": {"cell": {"a": 3.241, "c": 12.871}, "sites": [["Mo", "2c", 0, 0, 0.2375], ["Se", "2d", "1/3", "2/3", 0.3688], ["S", "2d", "1/3", "2/3", 0.1193]], "relaxed_in": "r²SCAN+rVV10", "starting_structure": "a calculated one from the Materials Project"}, "ground_state": {"method": "r²SCAN+rVV10", "program": "our DFT code", "energy_above_hull_meV_per_atom": 16, "magnetic_order": "none"}, "notes_on_the_results": {"notes": ["Aligned by the mean electrostatic potential, HSE06's valence-band top lies 0.25 eV below r²SCAN+rVV10's, and its conduction-band bottom 0.19 eV above r²SCAN+rVV10's, whose gap is 0.86 eV with the supercell's settings. Unless it is said below, a deep level stays put while those edges move, so its depth changes by that edge's shift.", "The level (+1/−1) takes more than one electron at once, but there the charge 0 lies 0.04 eV higher with its electron self-trapped (and its self-interaction taken out), so near that a negative U isn't shown.", "At a charge of +1, it has 1 S at 1.36 Å. At a charge of −1, with two unpaired electrons and 76% of the atoms' spin on three Mo, it has 3 Mo at 1.88 to 2.01 Å.", "The following capture's numbers are only for information, and aren't settled, since one of its two states is never stable. At a charge of 0 the defect can capture a hole from the valence-band top, which frees 1.13 eV. The atoms then move, by 1.9 amu^½ Å in mass-weighted distance, and give 0.14 eV to phonons, so the emission peaks at 0.99 eV. Of that relaxation, 0.02 eV is the correction for the cell's size, mostly for the ions' polarisation beyond it. The motion and its forces are only those within the cell. By the forces that set off that motion, the phonons' mean energy is 35 meV, and so the Huang–Rhys factor is 4.1. That makes the band 0.17 eV wide at half its height in the cold, and 0.22 eV at 300 K. The two states' parabolas cross 1.7 eV up, which is the classical barrier to capture without light. Any error in HSE06's gap passes into these energies. This capture is at the level (+1/0), 1.13 eV above the valence-band top and 0.17 eV below the conduction-band bottom. That isn't among the levels above, since the state at a charge of 0 misses being stable by 0.04 eV where it comes nearest. In that state the electron traps itself. 30% of its orbital is on one Mo, with 36% in all on three more Mo, up to 5.5 Å away. The first Mo's 3 bonds to S, of 2.40 Å, change by between −0.03 and +0.01 Å, and its 3 bonds to Se, of 2.52 Å, change by between −0.02 and +0.02 Å.", "The spin isn't settled, since with no unpaired electrons the charge of −1 lies only about 0.12 eV higher than with two.", "With the Fermi level at the valence-band top, the formation energy is 2.33 eV at a charge of 0. By these runs that charge is never stable.", "The remaining notes are on the crystal's structure and ground state.", "At its size, the gap in r²SCAN+rVV10 is typically 20 to 40% too narrow, by our tests, and can be under half the real one."]}, "run_times": {"this_property": ["Our DFT code, r²SCAN single point, 2 runs (6 atoms): 4 s (98 k-points) and 16 s (432 k-points) on 4 vCPUs.", "Our DFT code, r²SCAN single point with band energies, 4 runs (6 atoms, 225 k-points): from 3 s (bands at 21 k-points) to 8 s (bands at 31 k-points) on 4 vCPUs, summing to 25 s.", "Our DFT code, HSE06 single point with band energies (6 atoms, 225 k-points, bands at 3 k-points): 1.7 min on 16 vCPUs (Intel Xeon).", "Our DFT code, HSE06 single point (6 atoms, 225 k-points): 18 s on 16 vCPUs (AMD EPYC).", "Our DFT code, r²SCAN DFPT Γ-point phonons, permittivity and Born charges with their ground state (6 atoms, 225 k-points, further k-points of its own for the field's response): 49 s on 4 vCPUs (Intel Xeon 6975P-C).", "pydefect, finite-size charge corrections, 18 runs: 2 to 4 s each on 4 vCPUs, summing to 48 s.", "Its runs, timed or not, include those on the perfect crystal, and any on an element, but not those behind its hull of competing phases."]}}